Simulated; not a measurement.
{"formula": "Sr2ZnBiSb", "space_group": "Cmc2_1", "property": "large polarons", "method": {"name": "r²SCAN+rVV10, by Fröhlich's model and Feynman's solution of it, from the band masses, the Born charges and the vibrations at Γ, with the response to a field in r²SCAN", "program": "dft", "known_error": "In our tests on six simple semiconductors and halides, the electrons' coupling lay within 20% of the value that follows from measurements in five (listed by Devreese, arXiv:cond-mat/0004497) and was half of it in CuCl (whose measured phonon we took from memory), and holes, edges of d or f bands and compounds of Pb, Bi or Po weren't tested."}, "notes": ["Spin–orbit coupling is left out. Where an edge is made of the levels of Bi or Sb, other than s levels, it can change that carrier's mass severalfold, and the other values change with the mass.", "Masses are in electron masses, at the polar phonons' energy from each band edge, and α is the Fröhlich coupling. The model leaves out short-range forces, which can trap a carrier whatever its α.", "The remaining notes are on the crystal's structure and ground state.", "The ground state's two gaps alone don't show whether spin–orbit coupling has inverted the bands.", "Without spin–orbit coupling, the gap in r²SCAN+rVV10 of a compound of Pb, Bi or Po can be far wider than the real one, as it is in PbTe and Bi₂Te₃.", "With spin–orbit coupling a gap in r²SCAN+rVV10 is usually too narrow, unless the bands are inverted, so it needn't be nearer the real one than the gap without."], "caution": "Some of these results are doubtful; see the notes after them.", "structure": {"cell": {"a": 4.716, "b": 17.783, "c": 7.715}, "sites": [["Sr", "4a", 0, 0.0222, 0], ["Sr", "4a", 0, 0.2033, 0.3019], ["Zn", "4a", 0, 0.4126, 0.151], ["Bi", "4a", 0, 0.1661, 0.7372], ["Sb", "4a", 0, 0.4344, 0.7861]], "relaxed_in": "r²SCAN+rVV10", "starting_structure": "a calculated one from the Open Quantum Materials Database"}, "values": {"electron_frohlich_coupling": 0.264, "electron_polaron_binding_meV": 4.7, "electron_polaron_mass_m_e": 0.1, "hole_frohlich_coupling": 0.473, "hole_polaron_binding_meV": 8.3, "hole_polaron_mass_m_e": 0.29, "mean_longitudinal_polar_phonon_meV": 18}, "ground_state": {"method": "r²SCAN+rVV10", "program": "dft", "energy_above_hull_meV_per_atom": 21, "magnetic_order": "none"}, "notes_on_the_results": {"notes": ["ε∞ is 11.78 and ε₀ is 18.3, and 1/ε∞ − 1/ε₀, as a mean over directions, is 0.0304. The longitudinal polar modes that screen most lie between 14 and 21 meV.", "Electrons, at Γ: the conductivity mass is 0.097, and α uses ⟨√m⟩² = 0.097. Summed over the polar modes, α is 0.26, and with a mean phonon of 18 meV the length √(ħ/2mω) is 46.9 Å. The polaron is bound by 4.7 meV, and its mass is 0.10.", "Holes, at Γ: the conductivity mass is 0.26, and α uses ⟨√m⟩² = 0.29. Summed over the polar modes, α is 0.47, and with a mean phonon of 18 meV the length √(ħ/2mω) is 27.2 Å. The polaron is bound by 8.3 meV, and its mass is 0.29. With the band's anisotropy, the coupling is taken to add to the polaron's mass as α = 0.65 would in a round band. By direction and band, the masses run from about 0.074 to 0.63 or more, so one mass stands for them only roughly.", "With so narrow a calculated gap, ε∞ and a light band's mass can be far off, and the polarons' values with them.", "Spin–orbit coupling more than halves the gap in r²SCAN+rVV10, so these values, which leave it out, may be far off."]}, "run_times": {"this_property": ["r²SCAN+rVV10 finite-difference Γ-point phonons with their ground state (10 atoms, 144 k-points): 1.7 min on 16 vCPUs (AMD EPYC).", "r²SCAN DFPT permittivity and Born charges with their ground state (10 atoms, 144 k-points, further k-points of its own for the field's response): 1.7 min on 16 vCPUs (AMD EPYC).", "r²SCAN+rVV10 single point with band energies (10 atoms, 80 k-points, bands at 56 k-points): 13 s on 16 vCPUs (Intel Xeon).", "r²SCAN+rVV10 single point with band energies, 2 runs (10 atoms, 80 k-points, bands at 7 k-points): 17 to 21 s each on 4 vCPUs (AMD EPYC).", "Together these used 60 vCPU-minutes."]}}